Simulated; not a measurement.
{"formula": "CuZnGaSe3", "space_group": "Cm", "property": "point defect", "of": {"defect": "Cr on Zn's site"}, "method": {"name": "DD-RSH-CAM supercell at one k-point, with the atoms held where r²SCAN left them after a search in PBEsol, and corrected for its size", "program": "VASP 6.6.1, with our DFT code for the band gap and the permittivities, and pydefect 0.10.1 for the correction", "known_error": "Only four levels of V to Ni in semiconductors were checked, which were 0.5 eV from measured ones on average and up to 1.2."}, "notes": ["Those differ slightly, which adds to the error of any difference between the runs, and can by itself fail a check.", "Charges from +4 to −4 were calculated, in a supercell of 48 atoms whose images lie 9.7 Å apart. There, at one mean-value k-point, away from Γ, VASP relaxed 51 defect structures with PBEsol, and then, with r²SCAN, the best at each charge that the defect held. A relaxation stops, often at its first step in the second functional, once it is predicted to gain under 4 meV more in the first or 8 meV in the second, and that gain is counted. One that runs out of steps may have up to 50 meV left. The size correction (after Kumagai and Oba) uses a static permittivity of 10.3 to 10.9 by axis, from our DFT code's perturbation theory with r²SCAN. That functional gives this crystal a direct gap of only 0.43 eV, so the permittivity is a rough one, from a coarse k-mesh that avoids the points of high symmetry.", "VASP then ran DD-RSH-CAM on six of the defect's structures and on the perfect cell, with the atoms held. Those are the states that were stable in r²SCAN or might become so, with any other spin that lay lowest in PBEsol but that neither of the two could hold, and the hybrid hasn't tested any other charge. The valence-band top is the perfect cell's highest level, moved by r²SCAN's step from its k-point to the true top, and the gap of 1.7 eV is DD-RSH-CAM's by our DFT code. DD-RSH-CAM's share of exact exchange falls from 100% at short range to 12% at long range, which is the inverse of the crystal's electronic permittivity, and is half way between at 0.4 Å. In our tests DD-RSH-CAM gives Cu₂O its measured gap, but makes those of CuCl, CuBr and CuI 0.5 to 0.8 eV too wide.", "Only the nearest neighbours are listed, so longer bonds may be left out.", "The remaining notes are on the crystal's structure and ground state.", "r²SCAN puts Cu's and Ag's filled d levels too high, so such a compound's gap is typically 0.6 to 1.1 eV too narrow, and can close."], "caution": "Some of these results are doubtful; see the notes after them.", "values": {"host_band_gap_eV": 1.73}, "structure": {"cell": {"a": 13.153, "b": 3.971, "c": 5.63, "beta": 115.33}, "sites": [["Cu", "2a", 0, 0, 0], ["Zn", "2a", 0.3358, 0, 0.3422], ["Ga", "2a", 0.6635, 0, 0.6838], ["Se", "2a", 0.1636, 0, 0.4212], ["Se", "2a", 0.4996, 0, 0.763], ["Se", "2a", 0.8347, 0, 0.0857]], "relaxed_in": "r²SCAN", "starting_structure": "a calculated one from the Materials Project"}, "ground_state": {"method": "r²SCAN", "program": "our DFT code", "energy_above_hull_meV_per_atom": 15, "magnetic_order": "none"}, "notes_on_the_results": {"notes": ["As the Fermi level rises through the gap, the defect's charge seems to go from +4 to 0. (+4/0) isn't settled: at a charge of +3, a further electron may well be held like the one before it, but this method can't show by how much. Whatever that state's energy, the charges +4 and +2 cross 0.35 eV above the valence-band top and 1.38 eV below the conduction-band bottom. The charge of 0 may not be stable at all, since the state at a charge of +3 may lie lower. No negative state was found to be stable in the gap (though the crossing (0/−1) lies only 0.20 eV inside the conduction band).", "Counting from the valence-band top, the study from r²SCAN's energies, in HSE06's gap of 1.2 eV, has (+1/0) at 0.27 eV; (0/−1) at 1.12 eV. That puts (+1/0) 0.92 eV and (0/−1) 0.07 eV below HSE06's conduction-band bottom.", "At a charge of +4, with two unpaired electrons and 47% of the atoms' spin on one Cr, it has 4 Se at 2.38 to 2.44 Å, where Zn had 4 Se at 2.43 to 2.49 Å. At a charge of 0, with four unpaired electrons and 96% of the atoms' spin on one Cr, it has 4 Se at 2.47 to 2.57 Å, where Zn had 4 Se at 2.43 to 2.49 Å.", "In DD-RSH-CAM some of the charge is in a band at a charge of −2, so that state is left out.", "At a charge of +4, DD-RSH-CAM leaves a force of 1.7 eV/Å, net of any in the perfect cell, on an atom, so that state might gain up to some tenths of an eV by relaxing.", "Where Cr has a partly filled d or f shell, its levels are less sure, since its structures and spins come from semilocal functionals, and a hybrid too can misplace such a shell. At a charge of +4 the host's own atoms have taken moments in the hybrid, which the runs without spin lack. That can make it far too stable, so these levels and energies can't be trusted.", "These further numbers aren't settled. By DD-RSH-CAM's own states, at +4, +2, +1, 0, −1 and −2, (+4/0) lies 0.22 eV above the valence-band top."]}, "run_times": {"this_property": ["Our DFT code, r²SCAN DFPT permittivity and Born charges with their ground state (6 atoms, 320 k-points, further k-points of its own for the field's response): 58 s on 16 vCPUs (AMD EPYC).", "Our DFT code, RPA@r²SCAN dielectric matrix at one q-point with its ground state (6 atoms, 6 k-points, 1,193 empty bands, 150 eV screening cutoff): 32 s on 16 vCPUs (AMD EPYC).", "Our DFT code, DD-RSH-CAM single point (6 atoms, 135 k-points): 93 s on 16 vCPUs (AMD EPYC).", "Our DFT code, DD-RSH-CAM's screened stand-in single point with band energies (6 atoms, 135 k-points, bands at 3 k-points): 2.2 min on 16 vCPUs (AMD EPYC).", "Our DFT code, r²SCAN single point (6 atoms, 64 k-points): 9 s on 4 vCPUs (AMD EPYC).", "Our DFT code, HSE06 single point with band energies (6 atoms, 135 k-points, bands at 3 k-points): 2.0 min on 16 vCPUs (AMD EPYC).", "Our DFT code, r²SCAN single point with band energies (6 atoms, 135 k-points, bands at 4 k-points): 13 s on 4 vCPUs (AMD EPYC).", "Our DFT code, r²SCAN DFPT permittivity and Born charges with their ground state (6 atoms, 72 k-points): 1.7 min on 16 vCPUs (AMD EPYC).", "Our DFT code, r²SCAN DFPT Γ-point phonons with their ground state (6 atoms, 72 k-points): 6.8 min on 16 vCPUs (AMD EPYC).", "pydefect, finite-size charge corrections, 58 runs: 2 to 4 s each on 4 vCPUs, summing to 2.3 min.", "Its runs, timed or not, include those on the perfect crystal, and the semilocal search for the defect's structures."]}}